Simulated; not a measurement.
{"formula": "C12H9F3N2Si", "space_group": "P-1", "property": "Bader charges", "method": {"name": "r²SCAN+rVV10, with Bader's analysis of the density", "program": "our DFT code", "known_error": "In our tests on over 100 crystals, our DFT code's and VASP's mean charges of an element differed by 0.01 e in the median, and by about 0.3 e at most, in perchlorates, where our DFT code's match a calculation with all the electrons."}, "notes": ["Sites are numbered by element in the order of the structure's list, and are given only where an element's atoms differ by 0.05 e or more.", "A Bader charge is not an oxidation state: in a salt it's usually smaller, and in an alloy it also counts how the atoms share the space.", "Our own script averages the atoms' charges, and gives any maximum of the density on a bond between two like atoms of a non-metal or metalloid to those atoms."], "caution": "The crystal's structure or ground state is in some doubt; see the notes after the results.", "values": {"mean_charges_e": {"N": -0.59, "H": 0.08, "Si": 3.25, "C": -0.01, "F": -0.87}, "charges_of_unlike_sites_e": {"N1": -0.7, "N2": -0.49, "C1": 0.36, "C2": -0.03, "C3": -0.01, "C4": -0.03, "C5": -0.01, "C6": -0.03, "C7": 0.36, "C8": -0.7, "C9": -0.01, "C10": -0.02, "C11": -0.01, "C12": -0.04}, "mean_basin_volumes_Å3": {"N": 12.1, "H": 6.2, "Si": 3.1, "C": 11.0, "F": 16.7}}, "structure": {"cell": {"a": 7.782, "b": 8.293, "c": 9, "alpha": 78.97, "beta": 70.71, "gamma": 84.13}, "sites": [["N", "2i", 0.1133, 0.3303, 0.1336], ["N", "2i", 0.1666, 0.4727, 0.1198], ["H", "2i", 0.08, 0.4269, 0.4066], ["H", "2i", 0.0916, 0.9244, 0.8025], ["H", "2i", 0.1168, 0.697, 0.3242], ["H", "2i", 0.2943, 0.0418, 0.5382], ["H", "2i", 0.3073, 0.9282, 0.2975], ["H", "2i", 0.3118, 0.7612, 0.0248], ["H", "2i", 0.3736, 0.3275, 0.4458], ["H", "2i", 0.5083, 0.3932, 0.6184], ["H", "2i", 0.4698, 0.1435, 0.2433], ["Si", "2i", 0.2374, 0.2148, 0.9225], ["C", "2i", -0.0021, 0.7383, 0.7137], ["C", "2i", 0.0048, 0.674, 0.5785], ["C", "2i", 0.0988, 0.8737, 0.6984], ["C", "2i", 0.1145, 0.7436, 0.4297], ["C", "2i", 0.2126, 0.9396, 0.5485], ["C", "2i", 0.2206, 0.8755, 0.4146], ["C", "2i", 0.2878, 0.5261, 0.9676], ["C", "2i", 0.3394, 0.4192, 0.8557], ["C", "2i", 0.3559, 0.6823, 0.935], ["C", "2i", 0.4626, 0.4737, 0.7068], ["C", "2i", 0.4781, 0.7344, 0.7847], ["C", "2i", 0.469, 0.369, 0.3287], ["F", "2i", 0.0344, 0.1901, 0.9278], ["F", "2i", 0.3048, 0.0752, 0.0429], ["F", "2i", 0.3403, 0.1365, 0.7614]], "relaxed_in": "r²SCAN+rVV10", "starting_structure": "a measured one from the Crystallography Open Database"}, "ground_state": {"method": "r²SCAN+rVV10", "program": "our DFT code", "energy_above_hull_meV_per_atom": 273, "magnetic_order": "none"}, "notes_on_the_results": {"notes": ["The remaining notes are on the crystal's structure and ground state.", "Its volume ends 10% smaller than in the measured structure from which it began. The calculation leaves out thermal and zero-point expansion.", "In our tests on crystals of molecules, so narrow a gap in r²SCAN+rVV10 was typically 25 to 40% narrower than HSE06's, which may itself be too narrow."]}, "run_times": {"this_property": ["Our DFT code, r²SCAN+rVV10 single point with Bader charges (54 atoms, 80 k-points): 27 s on 16 vCPUs (AMD EPYC)."]}}